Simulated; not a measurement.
{"what": "The least recoil energy that knocks SiF₂ off a surface, as in sputtering and in the ion step of plasma atomic layer etching", "surface": "α-quartz SiO₂(0001) with 9.7 geminal silanols per nm², then modified (OH replaced by F: 9 in the cell, or 6.3 per nm²)", "kick": "It's given to the group SiF₂, led by its Si, along the outward normal. All its atoms get the same velocity, whereas a real collision usually hits one. Of a recoil of the Si alone, only 43% would be the motion of the group as a whole, so its threshold could be quite different.", "series": "Other records change the material, its ending, the modifier, its coverage, the kicked atoms or the angle.", "method": "Born–Oppenheimer molecular dynamics in plane-wave PAW DFT, with r²SCAN in VASP, a cutoff of 400 eV and no dipole correction. It has Γ alone, Gaussian smearing of 0.08 eV, whose free energy it follows, and the PAW files F, H, O and Si.", "search": "The kicked atoms are given one common velocity, and the rest start still, at 0 K. Velocity Verlet moves them on VASP's forces, with no thermostat and a time step that keeps each move under about 0.1 Å. As bonds stretch, the electrons are solved again from spin-polarised starts, and a lower state is taken. A trial near the threshold then goes back to about where that state became the lower. The energy that it still gains is added to the outward motion of the kicked atoms and their ligands. A trial ends once the leading atom has turned back, or has come clear, with whatever it carries, by 2.5 Å more than the covalent radii's sum and at least 4 Å, or by 0.8 Å less once it's over the whole slab and pulled by under 0.2 eV/Å. One that does neither in 1.6 ps or 700 steps, or that nears the slab's next image, counts as not leaving. One that is clear counts as leaving if it has energy to spare. That is its kinetic energy along the normal, less the binding that remains and the numerical drift of the total energy, of which a hot molecule, or one with atoms that weren't kicked, is charged only its rise's share. The binding comes from the slab and the fragment calculated apart, each neutral and as it stands. Kicks are tried until one that takes it off and one that doesn't lie within 6%. That assumes that a stronger kick never does less, which can fail where the atom runs into others or can take them with it. Where that seemed likely, a weaker kick was tried too.", "limits": "This is one site and one direction, and counts only the first flight. What leaves is taken to be neutral, and the electrons stay in their lowest state that was found. Their total spin is free to change, which a real flight may be too quick for, and would then cost more. There are no vibrations, which would spread the threshold, and no spin–orbit coupling, which would lower it for a heavy open-shell atom. It isn't the ion energy at which sputtering begins, since an ion passes on only part of its energy, and that has to be turned outwards.", "check_against_measurements": "Three thresholds in r²SCAN were checked against electron-beam damage. A threshold's largest part is the energy to free an atom, which was checked by 24 elements' cohesive energies, without zero-point or spin–orbit terms. In r²SCAN those are a mean of 0.36 eV (6%) off, and the differences between elements 0.51 eV (25%), of which 94% have the right sign. The three thresholds meet the marks that were set beforehand, and those differences miss theirs, of 20%. Neither check has a surface of this sort, so it's unchecked.", "slab": "F₉H₁₉O₇₅Si₃₅, over 144 Å². The slab was cut from the bulk crystal, with five planes of Si. Its lowest layers are held at the bulk's places, and their cut bonds are capped with OH. Its top was annealed with the learned potential PET-MAD-S 1.6, and r²SCAN+rVV10 then chose among several forms. The modified layer is the lowest, in r²SCAN+rVV10 in our DFT code, of those that learned potentials proposed after 8,258 trial structures. A plasma leaves a layer that is less ordered, and often thicker. Its lattice is r²SCAN+rVV10's, from our DFT code. Its free atoms were relaxed in r²SCAN in VASP, to a largest force of 0.04 eV/Å.", "threshold_in_r²SCAN": {"eV": 17.3, "between_eV": [16.84, 17.77], "found": "as the middle of those two kicks, to within 2.7%", "the_Si_leaves_just_above_it_as": "SiF₂O"}, "the_kicked_atoms": {"about": "In r²SCAN, before the kick. Bonds are judged by distance, up to 1.25 times the covalent radii's sum, but none is counted between a compound's cations, and only one for an H on a non-metal. Bader's charges scatter by about 0.1 e between like atoms.", "kicked_mass_Da": 66.1, "depth_of_the_Si_under_the_highest_atom_Å": 1.28, "bonds_to_the_rest_Å": {"Si–O": [1.6, 1.61]}, "bonds_within_the_group_Å": {"Si–F": [1.57, 1.58]}, "Bader_charges_e": {"the_kicked_Si": 3.26, "the_whole_group": 1.61, "mean_of_the_atoms_that_hold_it": {"O": -1.61}}, "the_slab's_gap_on_these_k_points_eV": 6.61}, "frozen_removal_energy": {"about": "The energy to take the kicked atoms far away with every atom frozen, theirs and the slab's, as single points on the r²SCAN structure. The slab and the free atoms are each neutral, and each the lowest that a few starting spins led to. The other methods start from r²SCAN's electronic states, and only rVV10 has long-range dispersion. Nothing relaxes, so it's more than a desorption energy.", "eV": {"r²SCAN": 10.5, "r²SCAN+rVV10": 10.75, "PBEsol": 10.43, "RPBE": 9.24, "HSE06": 10.23}, "the_methods": "agree that it costs energy", "spread_eV": 1.51, "spread_%_of_r²SCAN's": 14.4, "moments_in_r²SCAN_μB": {"free SiF₂": 0, "the slab that is left": 2.0}}, "trials_in_r²SCAN": [{"kick_eV": 15.0, "outcome": "the Si turned back", "after_fs": 73, "steps_calculated": 50, "highest_rise_of_the_group's_centre_Å": 1.91, "drift_of_the_total_energy_%_of_the_kick": 1.4}, {"kick_eV": 16.84, "outcome": "the Si turned back", "after_fs": 102, "steps_calculated": 70, "highest_rise_of_the_group's_centre_Å": 2.2, "drift_of_the_total_energy_%_of_the_kick": 1.6}, {"kick_eV": 17.77, "outcome": "SiF₂O leaves", "after_fs": 379, "steps_calculated": 255, "highest_rise_of_the_group's_centre_Å": 4.34, "binding_that_remains_eV": 0.01, "spare_eV": 0.16, "drift_of_the_total_energy_%_of_the_kick": 6.0}, {"kick_eV": 18.75, "outcome": "SiF₂O leaves", "after_fs": 184, "steps_calculated": 126, "highest_rise_of_the_group's_centre_Å": 3.98, "kinetic_energy_along_the_normal_eV": 0.85, "binding_that_remains_eV": 0.01, "spare_eV": 0.64, "drift_of_the_total_energy_%_of_the_kick": 2.9}], "tests_of_the_method": {"The frozen removal energy in r²SCAN on a shifted 2×2 mesh": {"eV": 10.5, "difference_eV": 0.0, "difference_%": 0.0}}, "structure": {"about": "In Å, with atoms counted from 0.", "cell": [[12.878, 0.0, 0.0], [-6.439, 11.153, 0.0], [0.0, 0.0, 23.5]], "symbols": ["Si", "Si", "Si", "Si", "Si", "Si", "Si", "O", "O", "O", "O", "O", "O", "O", "O", "O", "O", "O", "O", "O", "O", "Si", "Si", "Si", "Si", "Si", "Si", "Si", "O", "O", "O", "O", "O", "O", "O", "O", "O", "O", "O", "O", "O", "O", "H", "H", "H", "H", "H", "H", "H", "H", "H", "H", "H", "H", "H", "H", "O", "O", "O", "O", "O", "O", "O", "O", "O", "O", "O", "O", "O", "O", "Si", "Si", "Si", "Si", "Si", "Si", "Si", "O", "O", "O", "O", "O", "O", "O", "O", "O", "O", "O", "O", "O", "O", "Si", "Si", "Si", "Si", "Si", "Si", "Si", "O", "O", "O", "O", "O", "O", "O", "O", "O", "O", "O", "O", "O", "O", "Si", "Si", "Si", "Si", "Si", "Si", "Si", "O", "O", "H", "H", "O", "H", "O", "H", "F", "F", "F", "F", "O", "F", "F", "H", "F", "F", "F"], "positions": [[-0.493, 2.562, 3.098], [-1.413, 7.342, 3.098], [4.106, 0.968, 3.098], [3.186, 5.748, 3.098], [2.267, 10.528, 3.098], [7.786, 4.155, 3.098], [6.866, 8.935, 3.098], [0.478, 3.7, 3.697], [-0.442, 8.48, 3.697], [5.077, 2.107, 3.697], [4.157, 6.887, 3.697], [9.677, 0.514, 3.697], [8.757, 5.293, 3.697], [-5.042, 10.073, 3.697], [-2.709, 11.097, 4.291], [2.81, 4.724, 4.291], [1.891, 9.504, 4.291], [7.41, 3.131, 4.291], [6.49, 7.911, 4.291], [-0.869, 1.538, 4.291], [-1.789, 6.317, 4.291], [-3.974, 10.299, 4.89], [1.545, 3.926, 4.89], [0.625, 8.706, 4.89], [6.144, 2.333, 4.89], [5.224, 7.113, 4.89], [10.744, 0.739, 4.89], [-3.054, 5.519, 4.89], [0.299, 1.628, 2.0], [-0.621, 6.408, 2.0], [4.898, 0.035, 2.0], [3.978, 4.815, 2.0], [3.058, 9.595, 2.0], [8.578, 3.222, 2.0], [7.658, 8.001, 2.0], [-1.658, 3.46, 2.441], [-2.578, 8.24, 2.441], [2.942, 1.867, 2.441], [2.022, 6.647, 2.441], [7.541, 0.274, 2.441], [6.621, 5.054, 2.441], [5.701, 9.833, 2.441], [0.004, 0.703, 2.009], [-0.916, 5.483, 2.009], [-1.836, 10.263, 2.009], [3.683, 3.89, 2.009], [2.764, 8.669, 2.009], [8.283, 2.296, 2.009], [7.363, 7.076, 2.009], [10.314, 3.192, 2.192], [-3.484, 7.972, 2.192], [2.035, 1.599, 2.192], [1.115, 6.379, 2.192], [6.634, 0.006, 2.192], [5.714, 4.786, 2.192], [4.794, 9.565, 2.192], [2.024, 2.526, 5.532], [1.107, 7.304, 5.518], [6.616, 0.922, 5.504], [5.693, 5.705, 5.517], [4.801, 10.488, 5.504], [10.294, 4.108, 5.507], [-3.49, 8.887, 5.494], [-4.638, 11.14, 6.099], [0.849, 4.778, 6.077], [-0.082, 9.548, 6.077], [5.473, 3.183, 6.1], [4.542, 7.953, 6.087], [10.036, 1.577, 6.076], [9.137, 6.366, 6.09], [1.742, 1.471, 6.726], [0.814, 6.258, 6.716], [-0.125, 11.031, 6.7], [5.428, 4.669, 6.73], [4.484, 9.442, 6.695], [9.996, 3.06, 6.701], [-3.783, 7.857, 6.703], [0.27, 1.659, 7.36], [-0.63, 6.51, 7.389], [4.864, 0.129, 7.362], [3.993, 4.897, 7.433], [3.009, 9.669, 7.299], [8.554, 3.303, 7.377], [7.645, 8.125, 7.359], [2.847, 1.674, 7.897], [1.936, 6.441, 7.865], [7.422, 0.066, 7.859], [6.563, 4.891, 7.865], [5.572, 9.633, 7.878], [-1.761, 3.238, 7.848], [-2.672, 8.062, 7.859], [-0.468, 2.537, 8.497], [-1.374, 7.383, 8.531], [4.145, 0.965, 8.542], [3.213, 5.754, 8.566], [2.293, 10.516, 8.472], [7.842, 4.178, 8.538], [6.882, 8.952, 8.519], [0.554, 3.66, 9.024], [-0.388, 8.518, 9.116], [5.167, 2.033, 9.184], [4.184, 6.89, 9.175], [9.75, 0.49, 9.01], [8.883, 5.249, 9.146], [-5.037, 10.096, 9.138], [3.718, -0.012, 9.759], [2.76, 4.806, 9.795], [1.92, 9.567, 9.717], [7.402, 3.246, 9.775], [6.49, 7.972, 9.738], [-0.896, 1.621, 9.762], [-1.784, 6.458, 9.786], [-3.942, 10.263, 10.305], [1.48, 3.982, 10.303], [0.702, 8.694, 10.301], [6.235, 2.316, 10.364], [5.296, 7.081, 10.321], [10.696, 0.807, 10.273], [-2.95, 5.508, 10.353], [0.607, 4.825, 11.383], [9.868, 1.697, 11.357], [-0.349, 4.607, 11.401], [8.91, 1.502, 11.407], [-2.157, 4.228, 10.944], [10.297, 3.389, 11.23], [7.051, 1.046, 10.956], [6.639, 0.235, 11.294], [-3.737, 6.21, 11.529], [2.006, 2.634, 10.943], [11.207, -0.537, 10.928], [5.466, 3.03, 11.542], [1.3, 7.38, 10.951], [-0.016, 9.605, 11.414], [4.674, 7.741, 11.601], [0.876, 6.539, 11.215], [-4.592, 10.921, 11.573], [5.885, 5.683, 10.759], [-3.373, 8.862, 10.756]], "held_atoms": [0, 1, 2, 3, 4, 5, 6, 7, 8, 9, 10, 11, 12, 13, 14, 15, 16, 17, 18, 19, 20, 21, 22, 23, 24, 25, 26, 27, 28, 29, 30, 31, 32, 33, 34, 35, 36, 37, 38, 39, 40, 41, 42, 43, 44, 45, 46, 47, 48, 49, 50, 51, 52, 53, 54, 55], "kicked_atoms": [116, 133, 136], "direction_of_the_kick": [0, 0, 1], "moves_of_over_0.2_Å_by_the_end_of_the_trial_at_17.77_eV": {"O 57": [0.36, 0.18, 0.1], "O 58": [-0.23, -0.08, 0.0], "O 62": [-0.46, -0.01, 0.13], "O 67": [0.15, 0.19, -0.09], "Si 70": [0.21, 0.07, 0.02], "Si 71": [0.2, 0.1, 0.01], "Si 74": [0.26, 0.11, 0.02], "Si 75": [0.22, 0.07, -0.02], "Si 76": [-0.23, -0.14, 0.0], "O 77": [0.33, 0.19, 0.22], "O 78": [0.2, 0.12, 0.02], "O 79": [0.24, -0.48, 0.3], "O 80": [0.19, 0.17, 0.12], "O 81": [0.3, -0.01, 0.13], "O 82": [0.27, -0.07, 0.1], "O 83": [-0.12, -0.45, 0.34], "O 84": [0.4, -0.14, -0.19], "O 85": [0.32, 0.33, -0.07], "O 86": [0.34, 0.08, -0.24], "O 88": [0.33, 0.1, 0.05], "O 89": [0.33, 0.2, -0.19], "O 90": [-0.06, -0.18, -0.17], "Si 91": [0.22, 0.28, 0.06], "Si 92": [-0.18, -0.3, -0.07], "Si 93": [-0.17, -0.62, 0.03], "Si 94": [0.47, 0.52, 0.05], "Si 96": [-0.08, -0.38, 0.0], "Si 97": [-0.54, -0.55, 0.15], "O 98": [0.07, 0.46, 0.15], "O 99": [-0.36, -0.4, 0.23], "O 100": [-0.36, -0.93, 0.54], "O 101": [0.63, 0.48, -0.41], "O 102": [0.14, -0.13, 0.21], "O 103": [-0.32, -0.58, 0.5], "O 104": [-0.76, -1.14, 0.91], "O 105": [-0.91, -0.65, -0.66], "O 106": [0.32, 0.6, 0.15], "O 107": [-0.39, -0.06, -0.29], "O 108": [-0.42, -0.71, -0.66], "O 109": [1.22, 2.71, 6.14], "O 110": [-0.13, 0.37, -0.01], "O 111": [-0.24, -0.59, -0.43], "Si 112": [-0.6, -0.27, 0.02], "Si 113": [0.25, 0.48, 0.04], "Si 114": [-0.35, 0.07, -0.04], "Si 115": [-0.16, -0.42, -0.11], "Si 116": [1.09, 2.95, 5.15], "Si 117": [0.17, 0.08, 0.14], "Si 118": [-0.07, -0.3, 0.08], "O 119": [0.05, 0.16, 0.11], "O 120": [0.12, -0.09, 0.23], "H 121": [0.07, 0.25, -0.16], "H 122": [0.12, -0.09, 0.23], "O 123": [-0.09, -0.06, 0.41], "H 124": [0.1, -0.17, 0.23], "O 125": [0.05, 0.0, 0.25], "H 126": [0.01, 0.1, 0.38], "F 127": [0.31, 0.07, -0.01], "F 128": [0.26, 0.43, 0.01], "F 129": [0.37, 0.07, -0.01], "F 130": [0.14, 0.09, -0.41], "O 131": [-0.25, 0.36, 0.32], "F 132": [-0.4, 0.25, -0.26], "F 133": [1.16, 2.56, 2.43], "H 134": [-0.26, 0.45, 0.49], "F 135": [-0.44, 0.38, -0.55], "F 136": [-0.1, 2.92, 5.04], "F 137": [-0.1, 0.31, 0.35]}}, "run_times": ["r²SCAN relaxation in VASP (138 atoms): 1,125 s on 32 vCPUs (AMD EPYC).", "single point in VASP (r²SCAN), 6 runs (134 to 138 atoms): 57 to 776 s each on 32 vCPUs (AMD EPYC, Intel Xeon).", "single points of a free atom or molecule in VASP, in several spin states (r²SCAN), 3 runs (3 to 4 atoms): 37 to 67 s each on 16 vCPUs (AMD EPYC, Intel Xeon).", "a leg of a r²SCAN trajectory in VASP, 8 runs (138 atoms): 245 to 4,554 s each on 32 vCPUs (AMD EPYC).", "single points in VASP (r²SCAN, r²SCAN+rVV10, PBEsol, RPBE), 2 runs (135 to 138 atoms): 195 to 1,157 s each on 32 vCPUs (AMD EPYC, Intel Xeon).", "single points of a free atom or molecule in VASP, in several spin states (r²SCAN, r²SCAN+rVV10, PBEsol, RPBE) (3 atoms): 71 s on 16 vCPUs (AMD EPYC).", "r²SCAN single point in VASP, with Bader's charges by critic2 (138 atoms): 150 s on 32 vCPUs (AMD EPYC).", "single points in VASP (r²SCAN, HSE06), 2 runs (135 to 138 atoms): 1,158 to 1,374 s each on 32 vCPUs (AMD EPYC).", "single points of a free atom or molecule in VASP, in several spin states (r²SCAN, HSE06) (3 atoms): 73 s on 16 vCPUs (AMD EPYC)."]}